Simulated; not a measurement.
{"material": "amorphous SiO₂/largely crystalline HfO₂ with an oxide layer of 75% V and 25% Y", "family": "dipole layers between amorphous silica and largely crystalline hafnia", "design": {"dopant": "V", "codopant": "Y", "share": 25}, "added_cations_1e14_per_cm2": {"V": 5.44, "Y": 1.81}, "method": "Learned potentials made this structure. NEP89 quenched the two films, and PET-MAD relaxed them, and then, with every mass set to 25 u, melted the middle of the stack at 5000 K, held it at 3200 K for 4.5 ps, cooled it to 1400 K in 9 ps and then to 100 K, and relaxed it. r²SCAN at 500 eV (PAW, Γ point, dipole correction) then relaxed it for up to 12 steps, towards 0.12 eV/Å. Atoms tagged 0 stayed where the potentials put them, and those tagged 2 moved as one body. The undoped stacks' and crystalline oxides' values were calculated beforehand in the DFT code, with the same PAW files. A threshold shift is the vacuum step of a blank, which is the same stack with a layer of HfO₂, less this stack's.", "check_against_measurements": "This method missed its check: for six elements, differences between mean shifts were 0.32 V off, where 0.25 was allowed and predicting no change gives 0.44. That supports a large change's direction, and not its size. The other quantities are unchecked. No measured shift was compared for V. Measured with Y alone, in other stacks: −0.14 V for 0.1 nm of its oxide, and −0.22 V for 0.7 nm (Zheng et al., IEEE Transactions on Electron Devices, 2022).", "limits": "There is no silicon channel, gate metal or fixed charge, and the layer was put at the interface by hand. The potentials have no explicit long-range electrostatics. PET-MAD's energies favour large dipoles more than r²SCAN's do, so it probably exaggerates differences between layers. The slab's free faces can set its gap. The melt's height is fixed by an assumed volume for each oxide, which the added thickness mostly repeats.", "note": "This is one small glass. Its step scatters from glass to glass by 0.6 to 1.2 V, depending on the layer, so only the mean of many is a prediction. A state's shares are as the DFT code divides it among the atoms, and another division would give other shares.", "zero_of_the_shifts": "The blank only adds HfO₂ to HfO₂, which should shift nothing, yet its vacuum step lies 0.26 ± 0.05 V from that of the stack with no layer, for an unknown cause. So the zero of these shifts is unsure by about that much, and those from the blank were mostly more negative than the measured ones.", "threshold_shift_of_all_cells_V": {"mean": -0.318, "standard_error": 0.074, "cells": 126, "mean_from_the_stack_with_no_layer": -0.05}, "r2SCAN": {"vacuum_step_hafnia_less_silica_eV": -2.278, "slab_gap_eV": 1.84, "highest_filled_state_shares": {"Si": 0.04, "O": 0.93, "Hf": 0.0, "V": 0.01, "Y": 0.01}, "lowest_empty_state_shares": {"Si": 0.01, "O": 0.26, "Hf": 0.02, "V": 0.72, "Y": 0.0}, "threshold_shift_V": 0.346, "largest_force_left_eV_per_angstrom": 0.081, "dopants": {"V": {"effective_coordination_number": 3.8, "oxygen_bond_angstrom": 1.71, "share_of_its_oxygens_on_Si": 0.29, "share_of_its_oxygens_on_Hf": 0.33}, "Y": {"effective_coordination_number": 5.83, "oxygen_bond_angstrom": 2.288, "share_of_its_oxygens_on_Si": 0.5, "share_of_its_oxygens_on_Hf": 0.43}}, "Si_O_Si_bridges": 42, "oxygens_on_one_Si": 12, "O_O_bonds": 0}, "structure_from_the_learned_potentials": {"cell_angstrom": [10.5, 10.5, 30.0], "elements": "Si O O O O Si Si O O O Si O Si O O Si Si O Si Si O O O O O O O Si O O Si O O O O O O O Si O Si Si O O Si O Si O O O O Si O O O O Si O O O Si O O Si O O Si O O Si Si Si O Hf Hf O O O O O O O O Hf O Hf O O O O O Hf O Hf O Hf O O O O O Hf Hf O O Hf Hf O O O O O Hf Hf O O O O Hf Hf O O O O Hf Hf O O O O Hf Hf O O Hf Hf O Hf Hf O O O Hf O O O O V Y O O O O O O O O O Y O O V V O O O V V O V", "tags": "00000101101101110010101010110010110000110110010101101101111000011010010022122212111111222121212112212111221211122211112212211211122222211221221111111111111111111111111111", "positions_angstrom": [[2.89, 8.423, 5.905], [7.888, 6.806, 6.253], [8.286, 2.009, 7.231], [9.665, 8.575, 5.757], [4.387, 8.602, 5.329], [8.042, 9.706, 16.007], [6.776, 9.222, 8.786], [4.339, 3.793, 9.689], [0.734, 5.682, 13.479], [8.072, 8.752, 7.922], [2.148, 1.155, 11.55], [0.123, 5.989, 10.721], [1.938, 3.24, 6.972], [7.205, 0.138, 9.36], [2.208, 3.129, 15.178], [9.363, 5.2, 9.991], [1.843, 8.073, 8.446], [3.144, 2.26, 6.492], [9.88, 4.331, 17.285], [1.388, 6.0, 6.446], [6.054, 2.022, 10.685], [4.971, 0.527, 5.74], [2.232, 10.063, 11.608], [1.742, 9.541, 5.547], [9.639, 3.583, 10.012], [8.966, 5.626, 8.441], [9.45, 7.352, 12.524], [8.082, 6.464, 12.39], [0.643, 9.047, 7.905], [0.4, 2.81, 6.668], [9.907, 1.977, 10.214], [2.182, 4.626, 6.209], [4.338, 8.441, 11.788], [8.123, 5.585, 11.013], [7.006, 9.18, 5.494], [5.868, 2.868, 6.184], [1.496, 6.551, 7.978], [10.315, 5.756, 6.149], [2.738, 8.566, 11.417], [6.27, 8.258, 9.972], [8.16, 8.385, 6.328], [7.106, 0.799, 10.813], [5.155, 7.575, 17.103], [10.125, 0.452, 6.277], [8.85, 5.644, 6.818], [2.928, 1.733, 10.254], [0.329, 9.528, 6.367], [2.405, 8.143, 9.912], [4.987, 1.571, 8.243], [8.61, 1.366, 11.016], [1.721, 7.638, 12.254], [9.874, 1.693, 7.249], [0.586, 1.704, 11.307], [6.536, 10.114, 11.822], [2.157, 7.042, 5.469], [8.078, 5.413, 13.699], [5.957, 8.579, 11.54], [2.094, 4.154, 11.095], [9.552, 5.494, 18.363], [5.635, 9.435, 7.659], [4.702, 1.822, 6.651], [6.578, 3.609, 8.545], [3.113, 8.473, 7.522], [0.424, 6.661, 12.218], [4.203, 1.061, 15.206], [1.97, 3.516, 8.557], [2.798, 3.357, 9.938], [10.328, 1.296, 8.734], [8.047, 4.34, 6.354], [5.473, 2.717, 9.328], [7.188, 3.207, 7.076], [5.518, 9.542, 6.046], [3.318, 2.162, 22.843], [10.318, 0.692, 24.236], [1.71, 7.498, 19.108], [6.814, 2.162, 22.848], [5.063, 4.649, 24.613], [5.069, 7.09, 24.664], [6.857, 3.651, 19.11], [5.07, 9.899, 24.609], [8.64, 3.568, 16.506], [8.549, 8.788, 21.128], [8.807, 0.413, 19.7], [3.155, 10.039, 20.538], [3.308, 3.686, 18.931], [10.098, 4.822, 20.504], [10.315, 4.69, 22.656], [10.312, 7.413, 22.851], [10.323, 9.941, 22.652], [6.826, 8.884, 15.26], [1.57, 9.896, 24.607], [5.061, 7.51, 19.287], [3.315, 4.69, 22.657], [3.281, 4.991, 20.514], [10.316, 2.164, 22.85], [6.866, 5.006, 20.556], [6.318, 1.126, 19.786], [3.316, 7.411, 22.853], [8.564, 4.649, 24.611], [6.649, 6.256, 18.955], [6.82, 7.409, 22.845], [1.806, 2.278, 19.137], [8.355, 7.317, 18.535], [1.236, 0.569, 20.051], [1.57, 1.838, 24.659], [3.319, 0.692, 24.234], [5.065, 2.605, 19.243], [8.562, 7.094, 24.671], [8.592, 8.864, 17.241], [0.869, 7.934, 14.925], [8.644, 3.541, 21.009], [3.322, 9.936, 22.652], [6.816, 5.943, 24.24], [8.564, 3.279, 23.138], [5.009, 3.617, 21.016], [1.609, 8.692, 20.983], [3.388, 6.327, 18.96], [1.518, 3.438, 20.876], [6.815, 0.694, 24.239], [8.566, 8.529, 23.136], [8.615, 6.137, 20.589], [1.564, 4.646, 24.612], [8.57, 9.902, 24.604], [5.027, 6.15, 20.846], [5.908, 1.943, 15.552], [1.565, 8.527, 23.135], [0.709, 9.652, 17.068], [3.28, 8.838, 18.968], [1.375, 5.971, 20.411], [5.064, 1.842, 24.666], [5.065, 3.282, 23.138], [5.069, 8.527, 23.137], [1.56, 7.088, 24.665], [6.816, 9.939, 22.655], [10.311, 5.942, 24.241], [6.992, 9.966, 20.535], [5.762, 2.162, 17.427], [1.567, 3.28, 23.136], [3.313, 5.941, 24.243], [5.024, 9.022, 20.923], [8.564, 1.842, 24.665], [6.817, 4.687, 22.657], [10.225, 9.728, 20.47], [7.483, 0.703, 16.333], [7.274, 2.837, 14.275], [6.795, 7.469, 12.396], [1.252, 6.865, 17.195], [6.252, 7.322, 15.888], [1.509, 3.646, 13.032], [10.237, 8.137, 19.217], [2.297, 1.54, 17.219], [7.575, 6.573, 16.57], [3.795, 4.61, 13.236], [5.454, 6.38, 14.62], [0.103, 4.958, 15.959], [5.039, 3.805, 15.502], [6.797, 8.698, 19.062], [1.436, 0.345, 14.839], [7.958, 1.92, 18.346], [3.598, 1.283, 19.755], [2.831, 5.87, 15.448], [1.21, 6.354, 15.609], [4.27, 5.073, 14.692], [2.601, 1.784, 12.932], [9.313, 9.912, 14.993], [9.786, 3.241, 13.815], [0.464, 9.577, 15.498], [8.53, 3.911, 14.568], [0.028, 3.222, 18.348], [2.557, 1.564, 15.537]]}, "structure_after_r2SCAN": {"cell_angstrom": [10.5, 10.5, 30.0], "elements": "Si O O O O Si Si O O O Si O Si O O Si Si O Si Si O O O O O O O Si O O Si O O O O O O O Si O Si Si O O Si O Si O O O O Si O O O O Si O O O Si O O Si O O Si O O Si Si Si O Hf Hf O O O O O O O O Hf O Hf O O O O O Hf O Hf O Hf O O O O O Hf Hf O O Hf Hf O O O O O Hf Hf O O O O Hf Hf O O O O Hf Hf O O O O Hf Hf O O Hf Hf O Hf Hf O O O Hf O O O O V Y O O O O O O O O O Y O O V V O O O V V O V", "tags": "00000101101101110010101010110010110000110110010101101101111000011010010022122212111111222121212112212111221211122211112212211211122222211221221111111111111111111111111111", "positions_angstrom": [[2.89, 8.423, 5.905], [7.888, 6.806, 6.253], [8.286, 2.009, 7.231], [9.665, 8.575, 5.757], [4.387, 8.602, 5.329], [7.479, 10.182, 15.956], [6.776, 9.222, 8.786], [4.319, 3.788, 9.701], [0.468, 5.786, 13.5], [8.072, 8.752, 7.922], [2.072, 1.213, 11.594], [0.011, 5.964, 10.769], [1.938, 3.24, 6.972], [7.189, 0.144, 9.357], [1.732, 3.326, 15.058], [9.266, 5.198, 9.989], [1.843, 8.073, 8.446], [3.144, 2.26, 6.492], [9.143, 4.749, 17.139], [1.388, 6.0, 6.446], [6.034, 2.048, 10.681], [4.971, 0.527, 5.74], [2.134, 10.121, 11.712], [1.742, 9.541, 5.547], [9.548, 3.582, 10.035], [8.966, 5.626, 8.441], [9.258, 7.434, 12.433], [7.897, 6.531, 12.304], [0.643, 9.047, 7.905], [0.4, 2.81, 6.668], [9.844, 1.975, 10.193], [2.182, 4.626, 6.209], [4.218, 8.514, 11.772], [7.992, 5.62, 10.95], [7.006, 9.18, 5.494], [5.868, 2.868, 6.184], [1.496, 6.551, 7.978], [10.315, 5.756, 6.149], [2.615, 8.626, 11.442], [6.204, 8.287, 9.963], [8.16, 8.385, 6.328], [7.061, 0.808, 10.803], [4.37, 8.125, 16.896], [10.125, 0.452, 6.277], [8.85, 5.644, 6.818], [2.888, 1.744, 10.303], [0.329, 9.528, 6.367], [2.316, 8.218, 9.931], [4.987, 1.571, 8.243], [8.574, 1.344, 11.015], [1.566, 7.685, 12.241], [9.874, 1.693, 7.249], [0.513, 1.752, 11.306], [6.432, 10.155, 11.802], [2.157, 7.042, 5.469], [7.766, 5.508, 13.6], [5.827, 8.641, 11.506], [2.015, 4.167, 11.055], [8.74, 5.951, 18.14], [5.635, 9.435, 7.659], [4.702, 1.822, 6.651], [6.578, 3.609, 8.545], [3.113, 8.473, 7.522], [0.24, 6.753, 12.204], [3.65, 1.28, 15.358], [1.97, 3.516, 8.557], [2.774, 3.36, 9.943], [10.328, 1.296, 8.734], [8.047, 4.34, 6.354], [5.46, 2.728, 9.318], [7.188, 3.207, 7.076], [5.518, 9.542, 6.046], [2.45, 2.657, 22.654], [9.449, 1.186, 24.047], [0.888, 7.993, 18.814], [5.946, 2.656, 22.658], [4.195, 5.144, 24.424], [4.201, 7.585, 24.475], [5.952, 4.227, 18.897], [4.202, 10.393, 24.42], [7.941, 3.953, 16.341], [7.679, 9.235, 20.927], [7.985, 0.873, 19.574], [2.304, 10.505, 20.359], [2.472, 4.162, 18.738], [9.274, 5.283, 20.293], [9.447, 5.184, 22.467], [9.444, 7.908, 22.662], [9.455, 10.435, 22.463], [6.188, 9.488, 15.189], [0.702, 10.39, 24.418], [4.224, 8.032, 19.092], [2.447, 5.185, 22.468], [2.439, 5.492, 20.308], [9.448, 2.659, 22.661], [5.99, 5.519, 20.378], [5.54, 1.716, 19.76], [2.448, 7.905, 22.664], [7.696, 5.144, 24.422], [5.81, 6.788, 18.802], [5.952, 7.903, 22.655], [1.0, 2.736, 19.024], [7.543, 7.805, 18.438], [0.397, 1.018, 19.881], [0.702, 2.332, 24.47], [2.45, 1.186, 24.045], [4.244, 3.078, 19.052], [7.694, 7.588, 24.482], [7.94, 9.345, 17.216], [0.375, 8.118, 14.757], [7.789, 3.998, 20.779], [2.454, 10.43, 22.463], [5.948, 6.438, 24.051], [7.696, 3.774, 22.949], [4.159, 4.119, 20.821], [0.777, 9.16, 20.806], [2.583, 6.825, 18.768], [0.676, 3.92, 20.721], [5.947, 1.188, 24.049], [7.697, 9.024, 22.946], [7.788, 6.596, 20.393], [0.695, 5.14, 24.423], [7.702, 10.397, 24.414], [4.171, 6.665, 20.673], [5.356, 2.246, 15.463], [0.697, 9.021, 22.946], [0.235, 9.626, 16.94], [2.451, 9.342, 18.771], [0.531, 6.438, 20.143], [4.196, 2.337, 24.477], [4.197, 3.776, 22.949], [4.201, 9.022, 22.948], [0.692, 7.582, 24.476], [5.948, 10.434, 22.466], [9.443, 6.436, 24.052], [6.15, 10.467, 20.345], [5.105, 2.525, 17.318], [0.699, 3.774, 22.947], [2.445, 6.436, 24.054], [4.181, 9.512, 20.74], [7.696, 2.336, 24.476], [5.949, 5.181, 22.467], [9.39, 10.165, 20.315], [7.03, 1.209, 16.296], [6.81, 2.926, 14.081], [6.624, 7.525, 12.373], [0.559, 7.07, 17.017], [5.53, 7.908, 15.733], [1.143, 3.692, 12.884], [9.434, 8.555, 19.105], [1.527, 1.862, 17.173], [6.808, 7.149, 16.459], [3.254, 5.031, 13.17], [4.841, 6.878, 14.464], [-0.453, 5.149, 15.85], [4.659, 4.154, 15.276], [5.946, 9.243, 18.84], [0.915, 0.545, 14.772], [7.217, 2.507, 18.356], [2.778, 1.785, 19.675], [2.356, 6.046, 15.514], [0.702, 6.494, 15.45], [3.803, 5.457, 14.602], [2.438, 1.936, 12.958], [8.795, 10.176, 14.961], [9.397, 3.305, 13.77], [-0.051, 9.731, 15.361], [8.072, 3.974, 14.422], [-0.806, 3.669, 18.285], [1.993, 1.777, 15.53]]}, "run_times": ["melt and quench of 2 cells with the learned potential PET-MAD, 64 runs (170 atoms): 2,615 to 6,395 s each on 4 vCPUs (AMD EPYC, Intel Xeon).", "r²SCAN relaxation, 128 runs (170 atoms): 99 to 728 s each on 16 vCPUs (AMD EPYC, Intel Xeon).", "HSE06 single point, 4 runs (170 atoms): 606 to 1,028 s each on 16 vCPUs (AMD EPYC, Intel Xeon)."]}